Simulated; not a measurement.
{"formula": "Sr2Au7Bi", "space_group": "P-4m2", "property": "Mössbauer parameters", "of": {"nucleus": "197Au"}, "method": {"name": "r²SCAN", "program": "dft", "known_error": "Those of linear gold(I) were 11 to 38% too small, and those of square-planar gold(III) up to 1.9 mm/s off, most of all where the measured one is near zero."}, "notes": ["Spin–orbit coupling is left out, which can move the gradients at and beside Au and Bi. In our tests it moved some heavy elements' by next to nothing, and Bi's in Bi₂Se₃ by over half.", "The line was fitted to shifts from −1.47 to +2.45 mm/s, so one outside that range may be further off."], "caution": "Some of these results are doubtful; see the notes after them.", "values": {"sites": {"Au1": {"isomer_shift_mm_per_s": null, "quadrupole_splitting_mm_per_s": 1.33, "Vzz_1e21_V_per_m2": 12.5, "asymmetry": 0, "Vzz_axis": "along c"}, "Au2": {"isomer_shift_mm_per_s": null, "quadrupole_splitting_mm_per_s": 1.15, "Vzz_1e21_V_per_m2": 10.9, "asymmetry": 0, "Vzz_axis": "along c"}, "Au3": {"isomer_shift_mm_per_s": null, "quadrupole_splitting_mm_per_s": 0.3, "Vzz_1e21_V_per_m2": 2.81, "asymmetry": 0, "Vzz_axis": "along c"}, "Au4": {"isomer_shift_mm_per_s": null, "quadrupole_splitting_mm_per_s": -2.92, "Vzz_1e21_V_per_m2": -27.3, "asymmetry": 0.26, "Vzz_axis": "along c (towards a neighbouring Au)"}, "Au5": {"isomer_shift_mm_per_s": null, "quadrupole_splitting_mm_per_s": -2.91, "Vzz_1e21_V_per_m2": -27.4, "asymmetry": 0.04, "Vzz_axis": "along c (towards a neighbouring Au)"}}}, "structure": {"cell": {"a": 4.314, "c": 12.81}, "sites": [["Sr", "2g", 0, 0.5, 0.233], ["Au", "1a", 0, 0, 0], ["Au", "1b", 0.5, 0.5, 0], ["Au", "1c", 0.5, 0.5, 0.5], ["Au", "2g", 0, 0.5, 0.6553], ["Au", "2g", 0, 0.5, 0.8616], ["Bi", "1d", 0, 0, 0.5]], "relaxed_in": "r²SCAN", "starting_structure": "a calculated one from the Alexandria database"}, "ground_state": {"method": "r²SCAN", "program": "dft", "energy_above_hull_meV_per_atom": 66, "magnetic_order": "none"}, "notes_on_the_results": {"notes": ["The parameters are for atoms at rest. Velocities are for the γ ray of 77.3 keV. The splitting has the sign of eQVzz, for the ground level's tabulated quadrupole moment Q of +547 mb (Stone, IAEA, INDC(NDS)-0833, 2021). A site's number counts its element's sites in the structure's order.", "At Au1 the isomer shift comes out as +1.76 mm/s.", "At Au2 the isomer shift comes out as +1.66 mm/s.", "At Au3 the isomer shift comes out as +1.86 mm/s.", "At Au3, a coarser mesh of k-points changes the quadrupole splitting by 0.04 mm/s.", "At Au4 the isomer shift comes out as +3.37 mm/s.", "At Au5 the isomer shift comes out as +3.61 mm/s.", "By Löwdin's projections in the DFT code, Au1's d orbitals hold 9.77 electrons, and dxy + dx²−y² − (dxz + dyz)/2 − dz² is +0.01, with z along the axis of Vzz; Au4's d orbitals hold 9.72 electrons, and dxy + dx²−y² − (dxz + dyz)/2 − dz² is +0.03, with z along the axis of Vzz; Au5's d orbitals hold 9.72 electrons, and dxy + dx²−y² − (dxz + dyz)/2 − dz² is +0.03, with z along the axis of Vzz. These counts move charge from anions to cations, so they compare only between sites with like neighbours, and to about 0.03 electron. A positive imbalance makes Vzz more positive, but uneven p orbitals, which aren't counted, often outweigh it.", "The isomer shift is against a source in Pt, from the density at the nucleus by a straight line that is fitted to the measured shifts of 12 sites. It misses those by nearly a fifth of their range, so the shift isn't given as a value."]}, "run_times": {"this_property": ["r²SCAN single point with electric field gradients (10 atoms, 1,800 k-points): 85 s on 4 vCPUs (Intel Xeon).", "r²SCAN single point with electric field gradients on a coarser k-mesh as a check (10 atoms, 768 k-points): 2.8 min on 4 vCPUs (Intel Xeon).", "r²SCAN single point (10 atoms, 384 k-points): 84 s on 4 vCPUs (Intel Xeon).", "Together these used 23 vCPU-minutes."]}}